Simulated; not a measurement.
{"formula": "ZrTa2Ga", "space_group": "Cmcm", "property": "plasma frequency and Fermi velocity", "method": {"name": "r²SCAN", "program": "The DFT code and BoltzTraP2 26.3.1", "known_error": "In our tests on 28 metals, its plasma frequencies missed the measured ones by 13% in the median and were mostly too high, most of all in the magnets Fe and FeSn, at 1.7 and 2.6 times the measured."}, "notes": ["BoltzTraP2 interpolated the bands from 1629 irreducible k-points. The sums over the Fermi surface are at 300 K, without spin–orbit coupling. The plasma frequency is Drude's, unscreened. All electrons are taken to have one mean free path λ, which isn't calculated. Correlations that make electrons heavier are left out."], "caution": "The crystal's structure or ground state is in some doubt; see the notes after the results.", "values": {"plasma_frequency_eV": 4.35, "rms_fermi_velocity_1e5_m_per_s": 4.02, "resistivity_times_mean_free_path_1e-16_ohm_m2": 11.2, "lowest_plasma_frequency_eV": 2.54, "highest_plasma_frequency_eV": 5.53, "resistivity_times_mean_free_path_along_best_axis_1e-16_ohm_m2": 7.15, "resistivity_times_mean_free_path_along_worst_axis_1e-16_ohm_m2": 27.1}, "structure": {"cell": {"a": 3.531, "b": 19.891, "c": 4.273}, "sites": [["Zr", "4c", 0, 0.1949, 0.25], ["Ta", "4c", 0, 0.5633, 0.25], ["Ta", "4c", 0, 0.9458, 0.25], ["Ga", "4c", 0, 0.3385, 0.25]], "relaxed_in": "r²SCAN", "starting_structure": "a calculated one from the Alexandria database"}, "ground_state": {"method": "r²SCAN", "program": "dft", "energy_above_hull_meV_per_atom": 45, "magnetic_order": "none"}, "notes_on_the_results": {"notes": ["The plasma frequency is 5.53 eV along a, 4.45 along c and 2.54 along b, with a root mean square of 4.35. On their own k-mesh, these sums have 0.84 states per eV and atom at the Fermi level.", "The resistivity times λ is 7.15 × 10⁻¹⁶ Ω m² along a, 11.1 along c and 27.1 along b, with a harmonic mean of 11.2.", "The remaining notes are on the crystal's structure and ground state.", "The crystal's relaxation moved far from the starting structure."]}, "run_times": {"this_property": ["r²SCAN single point with band energies (8 atoms, 384 k-points, bands at 108 k-points): 12 s on 4 vCPUs (AMD EPYC).", "r²SCAN single point with band energies, 6 runs (8 atoms, 384 k-points): from 10 s (bands at 265 k-points) to 27 s (bands at 1,629 k-points) on 16 vCPUs (AMD EPYC), summing to 91 s.", "BoltzTraP2, band interpolation and Boltzmann transport, 4 runs (8 atoms, 8 bands): from 5 s (108 irreducible k-points) to 14 s (1,629 irreducible k-points) on 4 vCPUs, summing to 30 s.", "Together these used 27 vCPU-minutes."]}}